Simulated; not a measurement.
{"formula": "Fe2O3", "space_group": "R-3c", "property": "a first look at the mean thermal expansion and, from orthorhombic up, each axis's", "method": {"name": "quasi-harmonic phonons in a learned potential, starting from the crystal as relaxed in r²SCAN+U (U = 2.5 eV on Fe)", "program": "the learned potential PET-OMat", "settings": {"potential": "PET-OMat"}, "run_in": "PET-OMat", "by_quantity": ["bulk modulus: PET-OMat, Reuss's bound at 300 K, on a structure that the potential relaxed and DFT didn't", "Grüneisen parameter: PET-OMat, quasi-harmonic to first order, on a structure that the potential relaxed and DFT didn't, at 300 K", "heat capacity: PET-OMat, quasi-harmonic to first order, at constant pressure, on a structure that the potential relaxed and DFT didn't, at 300 K", "linear thermal expansion: PET-OMat, quasi-harmonic to first order, on a structure that the potential relaxed and DFT didn't, at 300 K; a mean over directions"], "in_general": "The potential, not DFT, relaxes the crystal, whose phonons are calculated with it pulled and pushed. Grüneisen's relation gives the expansion, at the volume of 0 K. A potential's phonons can change erratically with strain. Which axis expands most is often wrong. The potential gives the forces and stresses. Our own scripts relax the crystal and take its compliance and force constants by finite differences, phonopy interpolates those, and the scripts sum over the modes.", "caveats": ["The phonons are on a dense mesh, with the crystal pulled and pushed a little. The axes are those of its cell in R-3c, with a = 5.14 and c = 13.95 Å. The values along them are very unsure: the length of our pulls alone can part two equivalent directions by 10 × 10⁻⁶/K, as it did when hcp Zr was treated as orthorhombic. It leaves out electrons, spins, defects, melting and other changes of phase, and any anharmonicity beyond the modes' shift with strain.", "This first-order formula was chosen here over the full quasi-harmonic one because it matched measured expansions better, and this crystal may have been among those compared."]}, "values": {"mean_linear_thermal_expansion_at_300_K_by_a_learned_potential_in_10⁻⁶/K": 9.4, "mean_linear_thermal_expansion_from_300_to_1000_K_by_a_learned_potential_in_10⁻⁶/K": null, "mean_Grüneisen_parameter_at_300_K_by_a_learned_potential": 1.66, "thermal_pressure_coefficient_at_300_K_by_a_learned_potential_in_MPa/K": 5.08, "Reuss_bulk_modulus_at_300_K_by_a_learned_potential_in_GPa": "179.1 (and 185.2 at 0 K without vibrations)", "heat_capacity_at_constant_pressure_at_300_K_by_a_learned_potential_in_J/(K·mol_of_atoms)": 20.1, "thermal_expansion_along_a_at_300_K_by_a_learned_potential_in_10⁻⁶/K": 4.1, "thermal_expansion_along_b_at_300_K_by_a_learned_potential_in_10⁻⁶/K": 4.1, "thermal_expansion_along_c_at_300_K_by_a_learned_potential_in_10⁻⁶/K": 19.9}, "structure": {"cell": {"a": 5.048, "c": 13.785}, "sites": [["Fe", "12c", 0, 0, 0.145], ["O", "18e", 0.3055, 0, 0.25]], "relaxed_in": "r²SCAN+U (U = 2.5 eV on Fe)", "starting_structure": "a measured one from the Crystallography Open Database"}, "notes_on_the_results": {"notes": ["Thermal expansion, quasi-harmonic to first order, in the learned potential PET-OMat, which learned PBE. The potential itself relaxed the crystal, to 10.63 Å³ per atom, and every value here is for that structure, which DFT didn't relax. The phonons are on a dense mesh, with the crystal pulled and pushed a little. The axes are those of its cell in R-3c, with a = 5.14 and c = 13.95 Å. The values along them are very unsure: the length of our pulls alone can part two equivalent directions by 10 × 10⁻⁶/K, as it did when hcp Zr was treated as orthorhombic. It leaves out electrons, spins, defects, melting and other changes of phase, and any anharmonicity beyond the modes' shift with strain. PET-OMat learned the oxides and fluorides of Fe with a Hubbard U. PET-OMat takes no spins as input, and learned mostly from parallel ones.", "At 300 K the mean linear coefficient is 9.4 × 10⁻⁶/K: 4.1 across c and 19.9 along c. The mean coefficient is 3.1 at 100 K, 7.3 at 200 K, 10.4 at 400 K, 10.9 at 500 K and 11.4 at 700 K. By 1000 K its length along an axis has changed by over 1.7%, beyond which this first-order theory isn't trusted. At face value, and if the crystal stays solid, it gives an average of 11.1 from 300 to 1000 K, which isn't counted as a result. The modes and the stiffness are kept as at 0 K, so a real crystal's coefficient usually rises further when hot.", "At 300 K the coefficient is the mean Grüneisen parameter, 1.66, times the heat capacity, 3.07 J/(K cm³), over three times the bulk modulus, 181.1 GPa by Reuss's bound, all at the volume that zero-point motion gives at 0 K. The first two multiply to the thermal pressure coefficient, by which the pressure rises at fixed volume: 5.08 MPa/K.", "The lowest third of the modes, at 183 cm⁻¹ on average and with 79% of their kinetic energy on Fe, have a Grüneisen parameter of 1.40, and add 3.1 × 10⁻⁶/K to the mean coefficient. For the middle third (320 cm⁻¹, 66% on O) those are 1.74 and 3.4, and for the highest (508 cm⁻¹, 93% on O) 1.93 and 2.8.", "If the cell were held, the thermal pressure would grow by 4.20 across c and 6.36 along c, in MPa/K. The compliances that turn that into strain, at the volume of 0 K, are S₁₁ + S₁₂ = 2.91, S₁₃ = −1.28 and S₃₃ = 4.83 per TPa.", "Zero-point motion changes the static crystal's volume by +0.90%, and warming to 300 K by a further +0.45%. That takes the bulk modulus from the static crystal's 185.2 GPa to 179.1. The heat capacity at 300 K is 19.8 J/(K·mol of atoms) at constant volume, and 20.1 at constant pressure."]}, "run_times": {"this_calculation": ["The learned potential PET-OMat, relaxation (10 atoms): 11 s on 4 vCPUs (AMD EPYC).", "The learned potential PET-OMat, relaxation, and quasi-harmonic phonons in supercells (10-atom unit cell): 47 s on 4 vCPUs (AMD EPYC).", "Together these used 3.9 vCPU-minutes."]}}